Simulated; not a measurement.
{"formula": "Sr2MgZn3Al4", "space_group": "P-4m2", "property": "relaxed structure and formation energy", "method": {"name": "r²SCAN", "program": "dft", "known_error": "On alloys and other crystals with few anions or none in our tests, it missed measured formation enthalpies by 0.05 eV per atom and volumes by 1.5% on average. Its competing phases and elements may have used any of our builds. Put on one zero, their energies agreed within 0.13 meV per atom in nine of ten, but about one magnetic run in fifty ended in another state."}, "notes": ["A learned potential took the relaxation's first steps, and DFT finished it. No distortion of lower symmetry was looked for, except any that an order of spins or orbitals brings, so the crystal may be unstable against one.", "The hull is built from a list of measured and predicted phases of these elements, in the same method. Most of those were relaxed by a learned potential and then loosely by DFT, which in a few left the potential's cell as it was.", "The states at the Fermi level are averaged over about 0.1 eV.", "A label such as Zn1 counts that element's sites, in the structure's order.", "Our list of phases has no other structure of this formula, so none was compared."], "structure": {"cell": {"a": 4.362, "c": 11.368}, "sites": [["Sr", "2g", 0, 0.5, 0.2577], ["Mg", "1a", 0, 0, 0], ["Zn", "1b", 0.5, 0.5, 0], ["Zn", "2g", 0, 0.5, 0.6306], ["Al", "1c", 0.5, 0.5, 0.5], ["Al", "1d", 0, 0, 0.5], ["Al", "2g", 0, 0.5, 0.8567]], "relaxed_in": "r²SCAN", "before_relaxation": {"source": "a calculated one from the Alexandria database", "space_group": "P-4m2", "cell": {"a": 4.413, "c": 11.322}, "sites": [["Sr", "2g", 0, 0.5, 0.2576], ["Mg", "1a", 0, 0, 0], ["Zn", "1b", 0.5, 0.5, 0], ["Zn", "2g", 0, 0.5, 0.6301], ["Al", "1c", 0.5, 0.5, 0.5], ["Al", "1d", 0, 0, 0.5], ["Al", "2g", 0, 0.5, 0.8571]]}}, "values": {"formation_energy_eV_per_atom": -0.245, "energy_above_hull_meV_per_atom": 50, "cohesive_energy_eV_per_atom": 2.65, "band_gap_eV": 0.0, "states_at_fermi_level_per_eV_per_atom": 0.42, "unenhanced_sommerfeld_coefficient_mJ_per_K2_per_mol_of_atoms": 0.99, "density_g_per_cm3": 3.87, "volume_Å3_per_atom": 21.63, "magnetic_order": "none", "dimensions_of_bonding": 3, "is_polar": false, "nearest_neighbours_Å": {"Zn–Al": 2.57, "Mg–Al": 2.72, "Sr–Zn": 3.34}, "neighbours": {"Sr": "6 Zn (4 at 3.34 and 2 at 3.65 Å), 8 Al (4 at 3.35 and 4 at 3.51 Å) and 2 Mg at 3.65 Å", "Mg": "4 Al at 2.72 Å, 4 Zn at 3.08 Å and 4 Sr at 3.65 Å [distorted cuboctahedron]", "Zn1": "4 Al at 2.72 Å, 4 Mg at 3.08 Å and 4 Sr at 3.65 Å [distorted cuboctahedron]", "Zn2": "5 Al (1 at 2.57 and 4 at 2.64 Å) and 4 Sr at 3.34 Å", "Al1 and Al2": "4 Zn at 2.64 Å, 4 Al at 3.08 Å and 4 Sr at 3.51 Å [distorted cuboctahedron]", "Al3": "3 Zn (1 at 2.57 and 2 at 2.72 Å), 2 Mg at 2.72 Å and 4 Sr at 3.35 Å"}, "lowest_mixture_of_other_formulas": [{"formula": "SrZn2Al2", "space_group": "I4/mmm", "share_of_atoms": 0.625, "formation_energy_eV_per_atom": -0.329, "structure_is_by_analogy": true}, {"formula": "SrZnAl3", "space_group": "I4mm", "share_of_atoms": 0.25, "formation_energy_eV_per_atom": -0.316, "structure_is_by_analogy": true}, {"formula": "Sr6Mg23", "space_group": "Fm-3m", "share_of_atoms": 0.117, "formation_energy_eV_per_atom": -0.082, "structure_is_from": "the Materials Project"}, {"formula": "Sr2Mg17", "space_group": "P6_3/mmc", "share_of_atoms": 0.009, "formation_energy_eV_per_atom": -0.053, "structure_is_from": "the Materials Project"}], "energy_above_that_mixture_meV_per_atom": 50}, "notes_on_the_results": {"notes": ["The formation energy is relative to fcc Sr (ferromagnetic in r²SCAN, unlike the real metal; the moments lower that metal by about 8 meV per Sr atom), hcp Mg, hcp Zn and fcc Al.", "No lower state came from starting with parallel spins."]}, "run_times": {"relaxation_and_ground_state": ["The learned potential PET-MAD, first guess at the structure, which DFT may not use (10 atoms): 15 s on 4 vCPUs (AMD EPYC).", "r²SCAN single point, 5 runs (10 atoms): from 12 s (144 k-points, light settings) to 20 s (144 k-points, spin-polarised, light settings) on 4 vCPUs (AMD EPYC), summing to 83 s.", "r²SCAN relaxation, 2 runs (10 atoms): 10 s (196 k-points, 5 steps) and 16 s (384 k-points, 7 steps) on 16 vCPUs (AMD EPYC).", "r²SCAN single point with band energies (10 atoms, 196 k-points, bands at 121 k-points): 8 s on 16 vCPUs (AMD EPYC).", "Together these used 16 vCPU-minutes."]}}